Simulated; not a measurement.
{"formula": "RbBH4", "space_group": "F-43m", "property": "relaxed structure and ground state", "method": {"name": "vdW-DF2", "program": "VASP 6.6.1", "in_general": "The crystal is relaxed with density functional theory in VASP, a plane-wave PAW code, using vdW-DF2, a nonlocal van der Waals functional, with spin. DFT starts from a learned potential's guess (PET-MAD or PET-OMat) where that lies near the starting structure, and from the starting structure too where the guess goes far. A few collinear magnetic orders are tried wherever a moment survives, and the relaxation keeps the starting symmetry unless such an order lowers it. All this is at 0 K, for perfectly ordered crystals, without zero-point energy, spin–orbit coupling or a Hubbard U. VASP gives the energies, forces and stresses, and our own optimiser moves the atoms and the cell, with the stress corrected for the finite cutoff.", "caveats": ["At room temperature it is cubic, with its BH₄ ions oriented at random. This is an ordered cubic model, in which they all have the same orientation."]}, "structure": {"cell": {"a": 6.996}, "sites": [["Rb", "4a", 0, 0, 0], ["B", "4b", 0.5, 0.5, 0.5], ["H", "16e", 0.399, 0.399, 0.399]], "relaxed_in": "vdW-DF2", "starting_structure": "a calculated one from the Materials Project", "before_relaxation": {"space_group": "F-43m", "cell": {"a": 6.906}, "sites": [["Rb", "4a", 0, 0, 0], ["B", "4b", 0.5, 0.5, 0.5], ["H", "16e", 0.3976, 0.3976, 0.3976]]}}, "values": {"volume_Å3_per_atom": 14.27, "density_g_per_cm3": 1.95, "formation_energy_eV_per_atom": -0.492, "band_gap_eV": 5.93, "least_direct_gap_eV": 6.03, "magnetic_order": "none"}, "notes_on_the_results": {"notes": ["Relaxed RbBH₄: space group F-43m, 6 atoms in the primitive cell, 14.27 Å³ per atom, 1.95 g/cm³", "Neighbours: Rb has 12 H at 2.96 Å. B has 4 H at 1.22 Å. H has 1 B at 1.22 Å and 3 Rb at 2.96 Å.", "Formation energy: −0.492 eV per atom, from bcc Rb (space group Im-3m), α-rhombohedral B (space group R-3m) and H₂ molecules.", "Magnetism: no moments survive from a start with parallel spins.", "Band gap (vdW-DF2): 5.93 eV, indirect, from Γ to X. The least direct gap is 6.03 eV, at X."]}, "run_times": {"this_calculation": ["The learned potential PET-MAD, first guess at the structure, which DFT may not use (6 atoms): 17 s on 4 vCPUs (Intel Xeon).", "VASP, vdW-DF2 single point (6 atoms, 4×4×4 k-mesh, spin-polarised, light settings): 14 s on 16 vCPUs (Intel Xeon).", "The learned potential PET-OMat, finite-difference Hessian to precondition DFT's relaxation, 2 runs (6 atoms): 9 s each on 4 vCPUs (Intel Xeon).", "VASP, vdW-DF2 relaxation, 2 runs (6 atoms): 38 s (6×6×6 k-mesh, 3 steps) and 86 s (4×4×4 k-mesh, 4 steps) on 16 vCPUs.", "VASP, vdW-DF2 single point with band energies (6 atoms, 5×5×5 k-mesh, bands at 65 k-points): 22 s on 16 vCPUs (AMD EPYC).", "Together these used 45 vCPU-minutes."]}}